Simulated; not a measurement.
{"formula": "NdB3O6", "space_group": "C2/c", "property": "large polarons", "method": {"name": "r²SCAN, by Fröhlich's model and Feynman's solution of it, from the band masses, the Born charges and the vibrations at Γ", "program": "our DFT code", "known_error": "In our tests on six simple semiconductors and halides, the electrons' coupling lay within 20% of the value that follows from measurements in five (listed by Devreese, arXiv:cond-mat/0004497) and was half of it in CuCl (whose measured phonon we took from memory), and holes, edges of d or f bands and compounds of Pb, Bi or Po weren't tested; none of those tests used our PAW files with 4f in the core."}, "notes": ["With 4f held in the core, the band edges are those of the other electrons, and the real crystal may have a 4f level between them.", "Masses are in electron masses, at the polar phonons' energy from each band edge, and α is the Fröhlich coupling. The model leaves out short-range forces, which can trap a carrier whatever its α.", "Here k is in the reciprocal vectors of the cell that is given.", "The remaining notes are on the crystal's structure and ground state.", "A real form can lie above another if it is made at high pressure or temperature. DFT can also misrank two forms, as r²SCAN puts rutile above anatase, and hcp Co above bcc.", "Nd is calculated as trivalent, with its 4f electrons held in the core, so their moment and levels are left out. Its PAW file is pslibrary's, regenerated with an added f projector that was set by agreement with VASP.", "The gap in r²SCAN is usually too narrow, but the 4f levels that are left out, above all Pr's and Tb's, can really lie inside a wide gap, and make the real one narrower still."], "caution": "The crystal's structure or ground state is in some doubt; see the notes after the results.", "structure": {"cell": {"a": 9.8, "b": 8.102, "c": 6.37, "beta": 126.56}, "sites": [["Nd", "4e", 0, 0.1984, 0.25], ["B", "4e", 0, 0.7791, 0.25], ["B", "8f", 0.2254, 0.433, 0.0839], ["O", "8f", 0.1022, 0.3123, 0.9926], ["O", "8f", 0.1056, 0.1118, 0.712], ["O", "8f", 0.2006, 0.4121, 0.5009]], "relaxed_in": "r²SCAN", "starting_structure": "a measured one from the Crystallography Open Database"}, "values": {"electron_frohlich_coupling": null, "electron_polaron_binding_meV": null, "electron_polaron_mass_m_e": null, "hole_frohlich_coupling": 4.75, "hole_polaron_binding_meV": 368, "hole_polaron_mass_m_e": null, "mean_longitudinal_polar_phonon_meV": 73}, "ground_state": {"method": "r²SCAN", "program": "our DFT code", "energy_above_hull_meV_per_atom": 11, "magnetic_order_without_4f_moments": "none"}, "notes_on_the_results": {"notes": ["ε∞ is 3.15 and ε₀ is 8.27, and 1/ε∞ − 1/ε₀, as a mean over directions, is 0.197. The longitudinal polar modes that screen most lie between 32 and 186 meV. One mean stands for them only roughly.", "Electrons, at a point near k = (0, 0.4, 0): the conductivity mass is 2.6, and α uses ⟨√m⟩² = 3.1. Summed over the polar modes, α is 5.06, and with a mean phonon of 75 meV the length √(ħ/2mω) is 4.0 Å. The polaron is bound by 408 meV, and its mass is 24. With the band's anisotropy, the coupling adds to the polaron's mass, to first order, as α = 7.08 would in a round band. By direction and band, the masses run from about 1.2 to 56 or more, so one mass stands for them only roughly. The polaron's mass is unsure, since at so strong a coupling it rises steeply with any error in α, and the carrier may trap itself. Many carriers would lie further from the edge than the band was followed, so the conductivity mass and the polaron's mass are rough. None of these numbers for the electrons counts as a value, since in r²SCAN another valley at the zone-boundary point k = (0.5, 0.5, 0), or a flat stretch of the band, lies within 0.05 eV of their edge, and the model leaves that out.", "Holes, at a point near k = (0, 0.76, 0): the conductivity mass is 2.5, and α uses ⟨√m⟩² = 2.7. Summed over the polar modes, α is 4.75, and with a mean phonon of 72 meV the length √(ħ/2mω) is 4.4 Å. The polaron is bound by 368 meV, and its mass is 11. With the band's anisotropy, the coupling adds to the polaron's mass, to first order, as α = 5.89 would in a round band. By direction and band, the masses run from about 1.1 to 9.2 or more, so one mass stands for them only roughly. The polaron's mass counts as no value, since at so strong a coupling it rises steeply with any error in α, and the carrier may trap itself.", "Each band within 0.12 eV of an edge is calculated out to 0.4 Å⁻¹ from it, and interpolated smoothly between the calculated directions. The conductivity mass is from the carriers' mean squared speed in those bands, by Boltzmann's weights. Their kT is set to two fifths of the phonons' energy, so that a parabolic band's current would be carried at that energy.", "For the coupling and the range of masses, a band is taken as a parabola in each direction, which understates α and the polaron's mass where it flattens further out. Where it doesn't reach the phonons' energy, the parabola is fitted where it comes nearest to that, and is rough. In the coupling, a split-off band counts by its Boltzmann factor at 300 K, or is left out if it's over 0.04 eV away and flat in some direction. A polaron's mass is the conductivity mass times the factor that Feynman's whole solution gives for the ellipsoid that best fits its band.", "The remaining notes are on the crystal's structure and ground state.", "The crystal lies 11 meV per atom above another structure of this formula, one from the Materials Project in space group Pnma."]}, "run_times": {"this_property": ["Our DFT code, r²SCAN DFPT Γ-point phonons, permittivity and Born charges with their ground state (20 atoms, 48 k-points): 4.6 min on 16 vCPUs (AMD EPYC).", "Our DFT code, r²SCAN single point with band energies, 2 runs (20 atoms, 48 k-points, bands at 197 k-points): 11 to 15 s each on 16 vCPUs (AMD EPYC).", "Our DFT code, r²SCAN single point with band energies, 4 runs (20 atoms, 48 k-points): from 6 s to 10 s (both of those: bands at 1 k-point) on 4 vCPUs (AMD EPYC), summing to 32 s.", "Together these used 82 vCPU-minutes."]}}